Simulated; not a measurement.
{"formula": "Dy2(SO3)2(SO4)·2H2O", "space_group": "C2/c", "property": "Bader charges", "method": {"name": "r²SCAN, with Bader's analysis of the density", "program": "our DFT code", "known_error": "In our tests on ten compounds of lanthanides with 4f in the core, our DFT code's charge on the lanthanide was 0.03 to 0.08 e higher than VASP's, and no other element's differed by more."}, "notes": ["Sites are numbered by element in the order of the structure's list, and are given only where an element's atoms differ by 0.05 e or more.", "A Bader charge is not an oxidation state: in a salt it's usually smaller, and in an alloy it also counts how the atoms share the space.", "Our own script averages the atoms' charges, and gives any maximum of the density on a bond between two like atoms of a non-metal or metalloid to those atoms.", "The remaining notes are on the crystal's structure and ground state.", "Dy is calculated as trivalent, with its 4f electrons held in the core, so their moment and levels are left out. Its PAW file is pslibrary's, regenerated with an added f projector that was set by agreement with VASP.", "The gap in r²SCAN is usually too narrow, but the 4f levels that are left out, above all Pr's and Tb's, can really lie inside a wide gap, and make the real one narrower still."], "values": {"mean_charges_e": {"Dy": 2.34, "H": 0.64, "S": 3.12, "O": -1.38}, "charges_of_unlike_sites_e": {"S1": 4.1, "S2": 2.63, "O1": -1.26, "O2": -1.43, "O3": -1.43, "O4": -1.39, "O5": -1.39, "O6": -1.39}, "mean_basin_volumes_Å3": {"Dy": 13.0, "H": 1.9, "S": 10.1, "O": 14.9}}, "structure": {"cell": {"a": 11.633, "b": 6.763, "c": 12.727, "beta": 102.31}, "sites": [["Dy", "8f", 0.1998, 0.0121, 0.1746], ["H", "8f", 0.0079, 0.3054, 0.3596], ["H", "8f", 0.0499, 0.1032, 0.4113], ["S", "4e", 0, 0.6669, 0.25], ["S", "8f", 0.2205, 0.4775, 0.576], ["O", "8f", 0.0204, 0.1781, 0.1214], ["O", "8f", 0.0432, 0.2086, 0.6718], ["O", "8f", 0.0953, 0.4655, 0.807], ["O", "8f", 0.1881, 0.0034, 0.4932], ["O", "8f", 0.2282, 0.1877, 0.3419], ["O", "8f", 0.2441, 0.3471, 0.1556]], "relaxed_in": "r²SCAN", "starting_structure": "a measured one from the Crystallography Open Database"}, "ground_state": {"method": "r²SCAN", "program": "our DFT code", "energy_above_hull_meV_per_atom": 29, "magnetic_order_without_4f_moments": "none"}, "run_times": {"this_property": ["Our DFT code, r²SCAN single point with Bader charges (42 atoms, 96 k-points): 44 s on 16 vCPUs (AMD EPYC)."]}}